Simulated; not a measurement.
{"material": "Pm-3n Nb₃Pt(100) on P6₃/mmc Ti₃AlC₂(0001)", "family": "joints between two conductors", "design": {"substrate": "Ti3AlC2", "film": "Nb3Pt", "fit": 1}, "method": "One abrupt interface between two stoichiometric slabs in vacuum, at 0 K, with the film strained to the substrate. Indices are on the axes of each space group's standard setting. Each crystal was relaxed beforehand in r²SCAN+rVV10 in VASP. The learned potential PET-MAD ranked its faces and endings, and with D3 chose the arrangement, and but for magnetic metals and some other magnets set the film's thinning and inner displacements and each slab's far face, which DFT holds as they are. r²SCAN+rVV10 in our DFT code (PAW, 480 eV, dipole correction) relaxed up to 6 Å on each side of the interface, and the same atoms of each slab alone, for up to three pairs of endings. The values are those of the pair with the highest work of separation less the cost of its two cuts, which is the potential's less what the bare slabs gain in DFT.", "check_against_measurements": {"summary": "The works were compared with published values for 30 pairs. The 6 pairs of solid elements, whose values rest on estimated surface energies, were 0.27 J/m² off (root mean square), but the 24 of a metal on a carbide, nitride or boride, mostly measured as liquid drops and then raised by 28% (the median by which the solid metals' calculated surface energies exceed their liquids' measured surface tensions), were 1.3 J/m² too high on average, and their differences hardly beat predicting none (1.15 against 1.26 J/m²). The work functions of 41 faces, nearly all of elements, were 0.31 eV off, and 0.11 eV too low on average. Works between other compounds, and the distance, are unchecked. About a fifth of the library was added after this comparison: most of its magnets, ordered alloys and semimetals, every crystal of over 24 atoms, and those with Pr, Nd or a noble gas.", "properties": {"work of separation": {"bar": "missed, with an error in a change of 1.18 J/m², against a bar of 0.45 and 1.44 for predicting no change", "least_change_taken_as_resolved": "1.45 J/m²"}, "contact potential": {"bar": "missed, with an error in a change of 0.41 eV, against a bar of 0.30 and 0.82 for predicting no change", "least_change_taken_as_resolved": "0.45 eV"}}}, "warnings": ["Nothing tests how far the two crystals would react in time, or whether this interface could be grown. Other faces, endings or oxygen contents can give very different values."], "substrate": {"formula": "Ti3AlC2", "space_group": "P6_3/mmc", "lattice_lengths_A": [3.067, 3.067, 18.604], "face": "(0001)", "cells_in_the_ending": 1, "outer_planes_before_relaxing": "Ti, C at 1.1 Å, Ti at 2.4 Å", "on_the_relaxed_bare_face": "each element's outermost atom lies at a depth of 0.0 Å for Ti, 1.0 Å for C and 7.0 Å for Al", "bare_work_function_eV": 4.81}, "film": {"formula": "Nb3Pt", "space_group": "Pm-3n", "lattice_lengths_A": [5.159, 5.159, 5.159], "face": "(100)", "cells_in_the_ending": 1, "outer_planes_before_relaxing": "Nb₂Pt, Nb at 1.3 Å, Nb₂Pt at 2.6 Å", "on_the_relaxed_bare_face": "each element's outermost atom lies at a depth of 0.0 Å for Nb and 0.1 Å for Pt", "note": "The lattice lengths are the unstrained crystal's, and the bare levels the strained film's.", "bare_work_function_eV": 4.48}, "fit": "3 cells of Nb₃Pt(100) on 10 of Ti₃AlC₂(0001), with [010] along [1-100], in 81.5 Å² and 180 atoms; the film is strained by +3.0% and −0.9% in the plane and −0.5% along its normal", "values": {"work_of_separation_J_per_m2": 4.65, "shortest_distance_across_A": 2.7, "contact_potential_eV": -0.33}, "standard_errors": {}, "definitions": {"work_of_separation_J_per_m2": "The energy to part the interface into two relaxed slabs, with the film still strained.", "shortest_distance_across_A": "The shortest distance between an atom of the substrate and one of the film.", "contact_potential_eV": "The film's work function less the substrate's, on the bare faces that join."}, "search": ["the learned potential PET-MAD, with D3's dispersion, relaxed 32 placings of 4 pairs of endings, and has a work of separation of 5.11 J/m² for this one", "Ti₃AlC₂ ends, before relaxing and in one cell of its face, in Ti, C at 1.1 Å, Ti at 2.4 Å", "Nb₃Pt ends, before relaxing and in one cell of its face, in Nb₂Pt, Nb at 1.3 Å, Nb₂Pt at 2.6 Å"], "other_endings": ["in the same DFT with Ti₃AlC₂ ending in Al, Ti at 2.3 Å and Nb₃Pt ending in Nb, Nb₂Pt at 1.3 Å, Nb at 2.6 Å, which ranks 0.53 J/m² behind: contact potential −0.55 eV and work of separation 4.07 J/m², with a bare work function of 4.42 eV for Ti₃AlC₂, a bare work function of 3.87 eV for Nb₃Pt and Nb–Al nearest across (its joined cell's furthest atom, of Al, moved 2.06 Å; less sure, for a rearranged joined cell)", "in the same DFT with Ti₃AlC₂ ending in Al, Ti at 2.3 Å, which ranks 0.74 J/m² behind: contact potential +0.06 eV and work of separation 3.92 J/m², with a bare work function of 4.42 eV for Ti₃AlC₂ and Pt–Al nearest across (its joined cell's furthest atom, of Nb, moved 0.40 Å)"], "bonding": "shortest distance across 2.70 Å (Pt–Ti, the film's atom first); contacts within 1.17 times their covalent radii and 0.7 Å of both atoms' shortest: Pt–Ti 11.0 per nm² at 2.70–3.32 Å, Nb–Ti 25.8 per nm² at 2.85–3.54 Å", "structure": {"cell_A": [[0.0, 5.312, 0.0], [-15.335, 0.0, 0.0], [0.0, 0.0, 43.2]], "symbols": "Al Ti C Ti C Ti Al Ti C Ti C Ti Al Ti C Ti C Ti Al Ti C Ti C Ti Al Ti C Ti C Ti Al Ti C Ti C Ti Al Ti C Ti C Ti Al Ti C Ti C Ti Al Ti C Ti C Ti Al Ti C Ti C Ti Al Ti C Ti C Ti Al Ti C Ti C Ti Al Ti C Ti C Ti Al Ti C Ti C Ti Al Ti C Ti C Ti Al Ti C Ti C Ti Al Ti C Ti C Ti Al Ti C Ti C Ti Al Ti C Ti C Ti Al Ti C Ti C Ti Nb Nb Nb Pt Nb Nb Nb Pt Nb Nb Nb Pt Nb Nb Nb Pt Nb Nb Nb Pt Nb Nb Nb Pt Nb Nb Nb Pt Nb Nb Nb Pt Nb Nb Nb Pt Nb Nb Nb Pt Nb Nb Nb Pt Nb Nb Nb Pt Nb Nb Nb Pt Nb Nb Nb Pt Nb Nb Nb Pt", "substrate_atoms": 120, "positions_from_the_learned_potential_A": [[-12.26, 5.31, 6.69], [-12.27, 1.77, 8.93], [-10.74, 0.88, 10.02], [-12.27, 5.31, 11.3], [-12.27, 1.77, 12.59], [-10.73, 0.89, 13.66], [-12.27, 0.0, 15.94], [-10.73, 0.89, 18.22], [-12.27, 1.77, 19.3], [-12.28, 0.0, 20.6], [-10.74, 0.91, 21.85], [-12.29, 1.76, 22.99], [-13.8, 2.65, 6.69], [-13.8, 4.43, 8.93], [-12.27, 3.54, 10.02], [-13.8, 2.66, 11.3], [-13.8, 4.43, 12.59], [-12.27, 3.54, 13.66], [-13.8, 2.66, 15.94], [-12.27, 3.54, 18.22], [-13.8, 4.42, 19.3], [-13.8, 2.66, 20.6], [-12.28, 3.53, 21.88], [-13.81, 4.43, 23.0], [-9.2, 5.31, 6.69], [-9.2, 1.77, 8.93], [-7.67, 0.88, 10.02], [-9.2, 5.31, 11.3], [-9.2, 1.77, 12.59], [-7.67, 0.89, 13.66], [-9.2, 0.0, 15.94], [-7.67, 0.89, 18.22], [-9.2, 1.77, 19.3], [-9.2, 0.01, 20.6], [-7.66, 0.9, 21.91], [-9.21, 1.79, 22.97], [-10.73, 2.65, 6.69], [-10.74, 4.43, 8.93], [-9.2, 3.54, 10.02], [-10.74, 2.66, 11.3], [-10.73, 4.43, 12.59], [-9.2, 3.54, 13.66], [-10.73, 2.66, 15.94], [-9.2, 3.54, 18.22], [-10.73, 4.43, 19.3], [-10.74, 2.66, 20.59], [-9.19, 3.55, 21.88], [-10.73, 4.45, 22.92], [-6.13, 5.31, 6.69], [-6.14, 1.77, 8.93], [-4.6, 0.88, 10.02], [-6.14, 5.31, 11.3], [-6.13, 1.77, 12.59], [-4.6, 0.89, 13.66], [-6.13, 0.0, 15.94], [-4.6, 0.89, 18.22], [-6.14, 1.77, 19.29], [-6.14, 0.0, 20.59], [-4.59, 0.88, 21.84], [-6.09, 1.77, 22.94], [-7.66, 2.65, 6.69], [-7.67, 4.43, 8.93], [-6.13, 3.54, 10.02], [-7.67, 2.66, 11.3], [-7.67, 4.43, 12.59], [-6.13, 3.54, 13.66], [-7.67, 2.66, 15.94], [-6.13, 3.54, 18.22], [-7.67, 4.43, 19.3], [-7.67, 2.67, 20.6], [-6.14, 3.55, 21.87], [-7.66, 4.46, 22.99], [-3.06, 5.31, 6.69], [-3.07, 1.77, 8.93], [-1.53, 0.88, 10.02], [-3.07, 5.31, 11.3], [-3.07, 1.77, 12.59], [-1.53, 0.89, 13.66], [-3.07, 0.0, 15.94], [-1.53, 0.89, 18.22], [-3.07, 1.77, 19.29], [-3.06, 5.3, 20.59], [-1.54, 0.86, 21.86], [-3.06, 1.74, 22.98], [-4.6, 2.65, 6.69], [-4.6, 4.43, 8.93], [-3.07, 3.54, 10.02], [-4.6, 2.66, 11.3], [-4.6, 4.43, 12.59], [-3.07, 3.54, 13.66], [-4.6, 2.66, 15.94], [-3.07, 3.54, 18.22], [-4.6, 4.43, 19.29], [-4.59, 2.66, 20.58], [-3.06, 3.51, 21.86], [-4.6, 4.41, 22.93], [-15.33, 5.31, 6.69], [-0.0, 1.77, 8.93], [-13.8, 0.88, 10.02], [-0.0, 5.31, 11.3], [0.0, 1.77, 12.59], [-13.8, 0.89, 13.66], [0.0, 0.0, 15.94], [-13.8, 0.89, 18.22], [-15.33, 1.77, 19.3], [-0.0, 5.3, 20.59], [-13.8, 0.88, 21.89], [-0.03, 1.74, 22.95], [-1.53, 2.65, 6.69], [-1.53, 4.43, 8.93], [-0.0, 3.54, 10.02], [-1.54, 2.66, 11.3], [-1.53, 4.43, 12.59], [0.0, 3.54, 13.66], [-1.53, 2.66, 15.94], [0.0, 3.54, 18.22], [-1.53, 4.42, 19.29], [-1.54, 2.65, 20.59], [-15.33, 3.54, 21.88], [-1.53, 4.39, 22.99], [-7.94, 0.39, 36.51], [-9.2, 3.04, 35.32], [-6.67, 3.05, 35.32], [-10.49, 0.39, 35.42], [-7.94, 0.38, 34.09], [-10.5, 1.72, 32.86], [-10.5, 4.37, 32.86], [-7.94, 3.04, 32.82], [-7.94, 0.39, 31.52], [-9.21, 3.04, 30.28], [-6.65, 3.04, 30.28], [-10.49, 0.38, 30.28], [-7.93, 0.41, 28.9], [-10.49, 1.75, 27.78], [-10.5, 4.44, 27.72], [-7.94, 3.07, 27.83], [-7.94, 0.51, 26.19], [-9.23, 3.29, 25.4], [-6.66, 3.13, 25.38], [-10.47, 0.62, 25.17], [-2.83, 0.39, 36.51], [-4.09, 3.04, 35.32], [-1.56, 3.05, 35.32], [-5.38, 0.39, 35.42], [-2.83, 0.38, 34.09], [-5.39, 1.72, 32.86], [-5.39, 4.37, 32.86], [-2.83, 3.04, 32.82], [-2.83, 0.39, 31.52], [-4.1, 3.04, 30.28], [-1.54, 3.04, 30.28], [-5.38, 0.38, 30.28], [-2.83, 0.36, 28.89], [-5.38, 1.69, 27.74], [-5.35, 4.38, 27.75], [-2.81, 3.0, 27.83], [-2.84, 0.26, 26.14], [-4.13, 2.93, 25.37], [-1.55, 2.78, 25.38], [-5.43, 0.36, 25.16], [-13.05, 0.39, 36.51], [-14.31, 3.04, 35.32], [-11.78, 3.05, 35.32], [-0.27, 0.39, 35.42], [-13.05, 0.38, 34.09], [-0.28, 1.72, 32.86], [-0.28, 4.37, 32.86], [-13.05, 3.04, 32.82], [-13.05, 0.39, 31.52], [-14.33, 3.04, 30.28], [-11.76, 3.04, 30.28], [-0.27, 0.38, 30.28], [-13.05, 0.39, 28.89], [-0.25, 1.64, 27.71], [-0.28, 4.34, 27.77], [-13.05, 3.05, 27.82], [-13.04, 0.41, 26.13], [-14.31, 2.92, 25.37], [-11.76, 3.2, 25.38], [-0.25, 0.16, 25.16]], "relaxed_positions_A": [[-12.26, 5.31, 6.69], [-12.27, 1.77, 8.93], [-10.74, 0.88, 10.02], [-12.27, 5.31, 11.3], [-12.27, 1.77, 12.59], [-10.73, 0.89, 13.66], [-12.27, 0.0, 15.94], [-10.73, 0.89, 18.22], [-12.27, 1.77, 19.3], [-12.27, 0.0, 20.6], [-10.73, 0.91, 21.87], [-12.27, 1.79, 22.99], [-13.8, 2.65, 6.69], [-13.8, 4.43, 8.93], [-12.27, 3.54, 10.02], [-13.8, 2.66, 11.3], [-13.8, 4.43, 12.59], [-12.27, 3.54, 13.66], [-13.8, 2.66, 15.94], [-12.27, 3.54, 18.22], [-13.8, 4.43, 19.3], [-13.8, 2.66, 20.6], [-12.28, 3.54, 21.89], [-13.83, 4.42, 23.0], [-9.2, 5.31, 6.69], [-9.2, 1.77, 8.93], [-7.67, 0.88, 10.02], [-9.2, 5.31, 11.3], [-9.2, 1.77, 12.59], [-7.67, 0.89, 13.66], [-9.2, 0.0, 15.94], [-7.67, 0.89, 18.22], [-9.2, 1.78, 19.3], [-9.2, 0.01, 20.6], [-7.66, 0.9, 21.91], [-9.21, 1.8, 22.98], [-10.73, 2.65, 6.69], [-10.74, 4.43, 8.93], [-9.2, 3.54, 10.02], [-10.74, 2.66, 11.3], [-10.73, 4.43, 12.59], [-9.2, 3.54, 13.66], [-10.73, 2.66, 15.94], [-9.2, 3.54, 18.22], [-10.73, 4.43, 19.3], [-10.74, 2.67, 20.59], [-9.18, 3.56, 21.88], [-10.73, 4.44, 22.92], [-6.13, 5.31, 6.69], [-6.14, 1.77, 8.93], [-4.6, 0.88, 10.02], [-6.14, 5.31, 11.3], [-6.13, 1.77, 12.59], [-4.6, 0.89, 13.66], [-6.13, 0.0, 15.94], [-4.6, 0.89, 18.22], [-6.13, 1.77, 19.3], [-6.13, -0.0, 20.59], [-4.59, 0.88, 21.85], [-6.08, 1.77, 22.94], [-7.66, 2.65, 6.69], [-7.67, 4.43, 8.93], [-6.13, 3.54, 10.02], [-7.67, 2.66, 11.3], [-7.67, 4.43, 12.59], [-6.13, 3.54, 13.66], [-7.67, 2.66, 15.94], [-6.13, 3.54, 18.22], [-7.67, 4.43, 19.3], [-7.67, 2.67, 20.6], [-6.13, 3.55, 21.86], [-7.64, 4.45, 22.99], [-3.06, 5.31, 6.69], [-3.07, 1.77, 8.93], [-1.53, 0.88, 10.02], [-3.07, 5.31, 11.3], [-3.07, 1.77, 12.59], [-1.53, 0.89, 13.66], [-3.07, 0.0, 15.94], [-1.53, 0.89, 18.22], [-3.07, 1.77, 19.29], [-3.06, 5.3, 20.59], [-1.54, 0.86, 21.87], [-3.07, 1.76, 22.97], [-4.6, 2.65, 6.69], [-4.6, 4.43, 8.93], [-3.07, 3.54, 10.02], [-4.6, 2.66, 11.3], [-4.6, 4.43, 12.59], [-3.07, 3.54, 13.66], [-4.6, 2.66, 15.94], [-3.07, 3.54, 18.22], [-4.6, 4.43, 19.3], [-4.59, 2.66, 20.58], [-3.06, 3.52, 21.87], [-4.6, 4.41, 22.95], [-15.33, 5.31, 6.69], [-0.0, 1.77, 8.93], [-13.8, 0.88, 10.02], [-0.0, 5.31, 11.3], [0.0, 1.77, 12.59], [-13.8, 0.89, 13.66], [0.0, 0.0, 15.94], [-13.8, 0.89, 18.22], [-15.33, 1.77, 19.3], [-0.0, 5.3, 20.59], [-13.8, 0.88, 21.9], [-0.03, 1.75, 22.95], [-1.53, 2.65, 6.69], [-1.53, 4.43, 8.93], [-0.0, 3.54, 10.02], [-1.54, 2.66, 11.3], [-1.53, 4.43, 12.59], [0.0, 3.54, 13.66], [-1.53, 2.66, 15.94], [0.0, 3.54, 18.22], [-1.53, 4.42, 19.3], [-1.54, 2.65, 20.59], [-15.34, 3.54, 21.87], [-1.53, 4.4, 22.99], [-7.97, 0.38, 36.57], [-9.23, 3.03, 35.38], [-6.7, 3.04, 35.38], [-10.53, 0.38, 35.48], [-7.97, 0.38, 34.15], [-10.53, 1.71, 32.93], [-10.53, 4.36, 32.92], [-7.97, 3.03, 32.88], [-7.97, 0.38, 31.59], [-9.25, 3.03, 30.34], [-6.68, 3.03, 30.34], [-10.53, 0.37, 30.34], [-7.97, 0.38, 28.95], [-10.53, 1.73, 27.82], [-10.53, 4.4, 27.8], [-7.97, 3.02, 27.86], [-7.98, 0.47, 26.19], [-9.26, 3.29, 25.44], [-6.71, 3.05, 25.41], [-10.51, 0.6, 25.21], [-2.86, 0.38, 36.57], [-4.12, 3.03, 35.38], [-1.59, 3.04, 35.38], [-5.42, 0.38, 35.48], [-2.86, 0.38, 34.15], [-5.42, 1.71, 32.93], [-5.42, 4.36, 32.92], [-2.86, 3.03, 32.88], [-2.86, 0.38, 31.59], [-4.14, 3.03, 30.34], [-1.57, 3.03, 30.34], [-5.42, 0.37, 30.34], [-2.86, 0.37, 28.94], [-5.4, 1.7, 27.8], [-5.41, 4.36, 27.8], [-2.85, 3.05, 27.85], [-2.86, 0.3, 26.17], [-4.16, 2.94, 25.39], [-1.56, 2.81, 25.41], [-5.47, 0.33, 25.2], [-13.08, 0.38, 36.57], [-14.34, 3.03, 35.38], [-11.82, 3.04, 35.38], [-0.3, 0.38, 35.48], [-13.08, 0.38, 34.15], [-0.31, 1.71, 32.93], [-0.31, 4.36, 32.92], [-13.08, 3.03, 32.88], [-13.08, 0.38, 31.59], [-14.36, 3.03, 30.34], [-11.8, 3.03, 30.34], [-0.3, 0.37, 30.34], [-13.08, 0.37, 28.94], [-0.31, 1.66, 27.79], [-0.3, 4.34, 27.81], [-13.08, 3.02, 27.86], [-13.06, 0.4, 26.15], [-14.33, 2.88, 25.41], [-11.8, 3.24, 25.42], [-0.27, 0.16, 25.2]], "largest_force_eV_per_A": 0.062}, "run_times": ["structure search with the learned potential PET-MAD and D3 (180 atoms): 328 s on 16 vCPUs (AMD EPYC).", "r²SCAN+rVV10 relaxation of a slab in our DFT code, 7 runs (60 to 180 atoms): 28 to 2,007 s each on 16 vCPUs (AMD EPYC).", "r²SCAN+rVV10 single point of a slab in our DFT code, 7 runs (60 to 180 atoms): 29 to 581 s each on 16 vCPUs (AMD EPYC, Intel Xeon)."]}